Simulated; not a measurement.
{"series": "Rh through monolayer h-BN with no defect, under biaxial tension", "what_changes": "the strain", "about": "These values are gathered from the members' own records, and the series may have further members that aren't given here. A pair of members is compared in the methods that have both. The methods disagree on it if two put it in opposite orders, each by more than any stated margin, and it's otherwise too close to tell if one is within that margin. Signs are counted likewise. A percentage is null where the mean size is within the margin. Agreement between methods doesn't show that they're right.", "quantities": [{"quantity": "the barrier for one neutral atom to pass through, from where it lands on the upper face (0 where it falls into the opening; a low one can hide a deep trap, as it leaves out the energy to get away), in eV", "methods_and_checks": ["Plane-wave PAW DFT in our DFT code, on a neutral, free-standing sheet. r²SCAN+rVV10 (in TaS₂ and NbS₂, rev-vdW-DF2) relaxed the minima and paths, which the learned potential PET-MAD-S 1.6 proposed, and the other functionals are single points at its structures. The barriers are unchecked, as we found no measured one for a metal's passage through a known opening. Against related measurements, mostly on supported sheets or bulk crystals, r²SCAN+rVV10 missed two of our marks. Taking a top under the free atom's energy plus 0.3 eV as passable, it gave 4 of 5 reported outcomes (3 of them inferred with DFT's help), but not the only one that was blocked, Au at bilayer silica. For K on graphene it gave a binding 46% (0.46 eV) stronger, and a height just over 7% lower, than those on graphite, against marks of 25% and 7%. It met our marks on 6 bond lengths in graphene's holes (1.2% off on average; 4 are EXAFS fits of N-doped carbon powders) and on adatoms' sites and magnetism (5 of 6 right, but not Co's site). The search can miss a lower path or minimum. A second one, with other random starts and twice the effort, moved 5 of 58 random cases' barriers by over 0.1 eV: one down by 0.4 eV (53%), and four up by 8 to 14%. Another learned potential led DFT to a barrier over 0.1 eV lower in 2 of 27 (by 4 to 5%), and to such a deeper minimum in 1 of 28 (by 7% of its binding). Cells about twice as large moved 10 barriers by 0.05 eV on average (1.5% of their mean, but 45% of the smallest), and their binding energies by up to 7%, though the cases that depend most on the k-mesh weren't among them. In 4 cases VASP, on the same structures, differed by up to 0.02 eV in the barrier (at most 8%) and up to 0.13 eV in the binding energy (29% of that one)."], "members": [{"member": "0%", "r²SCAN+rVV10": 5.73, "HSE06+rVV10": 6.37, "rev-vdW-DF2": 5.38, "RPBE": 5.19}, {"member": "2%", "r²SCAN+rVV10": 5.67, "HSE06+rVV10": 6.17, "rev-vdW-DF2": 5.53, "RPBE": 5.63}, {"member": "4%", "r²SCAN+rVV10": 4.81, "HSE06+rVV10": 5.18, "rev-vdW-DF2": 4.82, "RPBE": 5.1}, {"member": "6%", "r²SCAN+rVV10": 3.15, "HSE06+rVV10": 3.29, "rev-vdW-DF2": 3.35, "RPBE": 3.91}], "agreement": {"margin": 0.1, "all methods": {"on_each_member's_sign": {"agree": 4, "disagree": 0}, "on_each_pair's_order": {"agree": 4, "disagree": 1, "too_close_to_tell": 1}}, "HSE06+rVV10 against r²SCAN+rVV10": {"on_each_member's_sign": {"agree": 4, "disagree": 0}, "on_each_pair's_order": {"agree": 5, "disagree": 0, "too_close_to_tell": 1}, "mean_difference": 0.412, "mean_absolute_difference_as_percent_of_the_mean_size": 8.5, "mean_absolute_difference_in_changes_between_members_as_percent_of_their_mean_size": 19.0}, "rev-vdW-DF2 against r²SCAN+rVV10": {"on_each_member's_sign": {"agree": 4, "disagree": 0}, "on_each_pair's_order": {"agree": 5, "disagree": 0, "too_close_to_tell": 1}, "mean_difference": -0.07, "mean_absolute_difference_as_percent_of_the_mean_size": 3.6, "mean_absolute_difference_in_changes_between_members_as_percent_of_their_mean_size": 20.9}, "RPBE against r²SCAN+rVV10": {"on_each_member's_sign": {"agree": 4, "disagree": 0}, "on_each_pair's_order": {"agree": 4, "disagree": 0, "too_close_to_tell": 2}, "mean_difference": 0.118, "mean_absolute_difference_as_percent_of_the_mean_size": 8.4, "mean_absolute_difference_in_changes_between_members_as_percent_of_their_mean_size": 49.2}}}, {"quantity": "the atom's binding energy in the deepest minimum that was found at the opening with the sheet's atoms in their places, from the free atom (positive where it binds), in eV", "methods_and_checks": ["Plane-wave PAW DFT in our DFT code, on a neutral, free-standing sheet. r²SCAN+rVV10 (in TaS₂ and NbS₂, rev-vdW-DF2) relaxed the minima and paths, which the learned potential PET-MAD-S 1.6 proposed, and the other functionals are single points at its structures. The barriers are unchecked, as we found no measured one for a metal's passage through a known opening. Against related measurements, mostly on supported sheets or bulk crystals, r²SCAN+rVV10 missed two of our marks. Taking a top under the free atom's energy plus 0.3 eV as passable, it gave 4 of 5 reported outcomes (3 of them inferred with DFT's help), but not the only one that was blocked, Au at bilayer silica. For K on graphene it gave a binding 46% (0.46 eV) stronger, and a height just over 7% lower, than those on graphite, against marks of 25% and 7%. It met our marks on 6 bond lengths in graphene's holes (1.2% off on average; 4 are EXAFS fits of N-doped carbon powders) and on adatoms' sites and magnetism (5 of 6 right, but not Co's site). The search can miss a lower path or minimum. A second one, with other random starts and twice the effort, moved 5 of 58 random cases' barriers by over 0.1 eV: one down by 0.4 eV (53%), and four up by 8 to 14%. Another learned potential led DFT to a barrier over 0.1 eV lower in 2 of 27 (by 4 to 5%), and to such a deeper minimum in 1 of 28 (by 7% of its binding). Cells about twice as large moved 10 barriers by 0.05 eV on average (1.5% of their mean, but 45% of the smallest), and their binding energies by up to 7%, though the cases that depend most on the k-mesh weren't among them. In 4 cases VASP, on the same structures, differed by up to 0.02 eV in the barrier (at most 8%) and up to 0.13 eV in the binding energy (29% of that one)."], "members": [{"member": "0%", "r²SCAN+rVV10": 1.0, "HSE06+rVV10": 0.95, "rev-vdW-DF2": 1.33, "RPBE": 0.59}, {"member": "2%", "r²SCAN+rVV10": 1.15, "HSE06+rVV10": 1.09, "rev-vdW-DF2": 1.47, "RPBE": 0.73}, {"member": "4%", "r²SCAN+rVV10": 1.31, "HSE06+rVV10": 1.24, "rev-vdW-DF2": 1.62, "RPBE": 0.89}, {"member": "6%", "r²SCAN+rVV10": 1.49, "HSE06+rVV10": 1.39, "rev-vdW-DF2": 1.79, "RPBE": 1.06}], "agreement": {"margin": 0.1, "all methods": {"on_each_member's_sign": {"agree": 4, "disagree": 0}, "on_each_pair's_order": {"agree": 6, "disagree": 0}}, "HSE06+rVV10 against r²SCAN+rVV10": {"on_each_member's_sign": {"agree": 4, "disagree": 0}, "on_each_pair's_order": {"agree": 6, "disagree": 0}, "mean_difference": -0.07, "mean_absolute_difference_as_percent_of_the_mean_size": 5.7, "mean_absolute_difference_in_changes_between_members_as_percent_of_their_mean_size": 9.8}, "rev-vdW-DF2 against r²SCAN+rVV10": {"on_each_member's_sign": {"agree": 4, "disagree": 0}, "on_each_pair's_order": {"agree": 6, "disagree": 0}, "mean_difference": 0.315, "mean_absolute_difference_as_percent_of_the_mean_size": 25.5, "mean_absolute_difference_in_changes_between_members_as_percent_of_their_mean_size": 6.1}, "RPBE against r²SCAN+rVV10": {"on_each_member's_sign": {"agree": 4, "disagree": 0}, "on_each_pair's_order": {"agree": 6, "disagree": 0}, "mean_difference": -0.42, "mean_absolute_difference_as_percent_of_the_mean_size": 33.9, "mean_absolute_difference_in_changes_between_members_as_percent_of_their_mean_size": 3.7}}}]}